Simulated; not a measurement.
{"formula": "As2TeSe6", "space_group": "C2/m", "property": "phonon spectrum", "method": {"name": "harmonic phonons by finite displacements in r²SCAN+rVV10", "program": "The DFT code for the forces and phonopy 4.13 for the interpolation, with our own scripts for the force constants and sums", "known_error": "In our tests on crystals that r²SCAN makes metals without moments, the entropy at 298 K was typically 2% from the measured one and at worst 13% too low (13 crystals), the highest optical frequency at Γ, without any longitudinal shift, typically 4% and at worst 14% (14), and the zone's boundary wasn't tested."}, "notes": ["The force constants are from frozen waves at 6 distinct wavevectors, on a superlattice that is at least 7 Å across. The softest waves were calculated again with more k-points.", "The electrons are smeared by 0.15 eV, which weakens any anomaly that comes from the Fermi surface.", "The sums over the modes are given whether or not the crystal survives to each temperature, and leave out anharmonicity, thermal expansion and the electrons' part.", "The k-points can move a metal's low modes far: in our tests a denser mesh raised one by half in one metal, and made a large imaginary one real in another.", "An instability that the Fermi surface causes between the calculated wavevectors could be missed, as could a weak one to a uniform strain.", "The Debye temperature is that of a Debye spectrum with the same mean frequency, and can lie far from the usual one, which rests on the sound waves.", "Wavevectors q are in the reciprocal axes of the conventional cell.", "The values leave out spin–orbit coupling."], "caution": "Some of these results are doubtful; see the notes after them.", "values": {"has_imaginary_modes": false, "highest_frequency_cm-1": 274, "optical_frequencies_at_gamma_cm-1": [53, 61, 65, 74, 97, 98, 98, 101, 109, 116, 119, 123, 138, 138, 142, 146, 152, 152, 166, 172, 178, 211, 220, 270], "frequencies_at_zone_boundary_cm-1": {"q = (1, 0, 1/2)": [22, 24, 45, 55, 60, 65, 67, 92, 97, 98, 103, 110, 113, 113, 124, 140, 140, 140, 146, 148, 148, 169, 170, 178, 213, 225, 274], "q = (1, 0, 0)": [30, 33, 41, 43, 57, 62, 62, 78, 99, 100, 103, 108, 111, 119, 129, 131, 140, 141, 143, 152, 153, 159, 175, 180, 224, 231, 238], "q = (0, 0, 1/2)": [32, 32, 36, 38, 64, 65, 68, 77, 98, 100, 101, 106, 113, 119, 131, 137, 140, 141, 142, 153, 154, 163, 177, 182, 221, 226, 238], "q = (1/2, 1/2, 0)": [53, 62, 69, 74, 76, 82, 94, 95, 100, 105, 105, 109, 116, 122, 126, 131, 137, 138, 142, 147, 148, 156, 164, 166, 199, 213, 230], "q = (1/2, 1/2, 1/2)": [53, 66, 68, 72, 75, 79, 92, 93, 100, 106, 106, 114, 120, 127, 130, 137, 139, 140, 144, 147, 148, 158, 163, 164, 195, 210, 223]}, "dispersion_cm-1": {"(ζ, 0, 0)": {"ζ = 0": [0, 0, 0, 53, 61, 65, 74, 97, 98, 98, 101, 109, 116, 119, 123, 138, 138, 141, 146, 152, 152, 166, 172, 178, 211, 220, 270], "ζ = 1/2*": [12, 22, 32, 48, 57, 61, 77, 86, 98, 98, 101, 110, 114, 114, 129, 133, 141, 142, 144, 152, 154, 161, 176, 179, 209, 227, 259], "ζ = 1": [30, 33, 41, 43, 57, 62, 62, 78, 99, 100, 103, 108, 111, 119, 129, 131, 140, 141, 143, 152, 153, 159, 175, 180, 224, 231, 238]}, "(0, ζ, 0)": {"ζ = 0": [0, 0, 0, 53, 61, 65, 74, 97, 98, 98, 101, 109, 116, 119, 123, 138, 138, 141, 146, 152, 152, 166, 172, 178, 211, 220, 270], "ζ = 1/2*": [53, 61, 70, 75, 75, 83, 93, 97, 98, 103, 107, 112, 112, 118, 131, 133, 137, 137, 140, 144, 150, 156, 164, 171, 191, 223, 224], "ζ = 1": [30, 33, 41, 43, 57, 62, 62, 78, 99, 100, 103, 108, 111, 119, 129, 131, 140, 141, 143, 152, 153, 159, 175, 180, 224, 231, 238]}, "(0, 0, ζ)": {"ζ = 0": [0, 0, 0, 53, 61, 65, 74, 97, 98, 98, 101, 109, 116, 119, 123, 138, 138, 141, 146, 152, 152, 166, 172, 178, 211, 220, 270], "ζ = 1/4*": [14, 20, 35, 47, 55, 64, 74, 88, 98, 100, 100, 111, 113, 116, 129, 137, 139, 142, 145, 150, 155, 165, 176, 181, 210, 222, 260], "ζ = 1/2": [32, 32, 36, 38, 64, 65, 68, 77, 98, 100, 101, 106, 113, 119, 131, 137, 140, 141, 142, 153, 154, 163, 177, 182, 221, 226, 238]}}, "density_of_states": {"bin_width_cm-1": 20, "percent_of_modes": [0, 2, 8, 10, 11, 17, 18, 12, 9, 4, 5, 2, 1, 0]}, "mean_frequency_cm-1": 124, "mean_frequency_by_element_cm-1": {"As": 135, "Te": 114, "Se": 121}, "debye_temperature_of_the_mean_frequency_K": 237, "widest_gap_cm-1": 0, "zero_point_energy_meV_per_atom": 23.0, "vibrational_free_energy_meV_per_atom": {"50 K": 22, "100 K": 16, "200 K": -9, "298 K": -46, "600 K": -203, "1000 K": -470}, "vibrational_entropy_J_per_K_mol_atoms": {"50 K": 5.8, "100 K": 16.3, "200 K": 31.1, "298 K": 40.6, "600 K": 57.7, "1000 K": 70.4}, "isochoric_heat_capacity_J_per_K_mol_atoms": {"50 K": 10.6, "100 K": 19.0, "200 K": 23.2, "298 K": 24.1, "600 K": 24.7, "1000 K": 24.9}, "isochoric_specific_heat_at_298_K_J_per_g_K": 0.289, "mean_on_site_force_constant_N_per_m": {"As": 97, "Te": 125, "Se": 77}, "rms_displacement_along_one_axis_at_298_K_Å": null, "rms_displacement_along_one_axis_at_0_K_Å": null, "rms_displacement_by_axis_at_298_K_Å": null}, "structure": {"cell": {"a": 16.197, "b": 3.712, "c": 7.489, "beta": 103.82}, "sites": [["As", "4i", 0.3286, 0, 0.6611], ["Te", "2a", 0, 0, 0], ["Se", "4i", 0.1662, 0, 0.5869], ["Se", "4i", 0.1763, 0, 0.0881], ["Se", "4i", 0.4977, 0, 0.2709]], "relaxed_in": "r²SCAN+rVV10", "starting_structure": "a calculated one from the Alexandria database"}, "ground_state": {"method": "r²SCAN+rVV10", "program": "dft", "energy_above_hull_meV_per_atom": 80, "magnetic_order": "none"}, "notes_on_the_results": {"notes": ["No mode is imaginary at the wavevectors that were calculated. Between them the interpolation dips to 14i cm⁻¹ in a few modes, which is probably its own error. Calculated directly at q = (1/2, 0, −1/4), where it gave 13i, the lowest mode is 15 cm⁻¹.", "The zone's boundary is listed only where a wave doubles the cell. The softest mode there has 60% of its kinetic energy on Se, 22% on As and 18% on Te.", "The spectrum has no gap wider than 6 cm⁻¹.", "The displacements are unsettled and may be far off, and the sums at 50 to 200 K are less sure than the rest, since they rest on the longest waves, which the interpolation makes too soft.", "The dispersion's lines are in the reciprocal axes of the conventional cell, and run from Γ up to the wave that doubles the primitive cell. A point with * is interpolated, which is least sure for the lowest branches, and can make a real mode imaginary. On a superlattice under 10 Å across, a low mode with * can be off by half or more, as one was in our test of HfVGe. Here the interpolation may well make the lowest modes too soft."]}, "run_times": {"this_property": ["r²SCAN+rVV10 single point, 102 runs: from 13 s (9 atoms, 288 k-points) to 4.6 min (36 atoms, 80 k-points) on 16 vCPUs, summing to 1.8 h.", "phonopy, phonon spectrum and thermal properties from given force constants (9 atoms): 2 s on 4 vCPUs (AMD EPYC).", "phonopy, phonon density of states from given force constants (9 atoms): 2 s on 4 vCPUs (AMD EPYC).", "phonopy, phonon dispersion from given force constants (9 atoms): 2 s on 4 vCPUs (AMD EPYC).", "Together these used 28 vCPU-hours."]}}